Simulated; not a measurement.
{"formula": "AgCuF3", "space_group": "C2/c", "property": "electric field gradients and quadrupole couplings", "method": {"name": "r²SCAN+U (U = 3 eV on Cu)", "program": "dft", "known_error": "In our tests on 74 crystals, none a known magnet or with a U, 83 quadrupole couplings lay typically 10% from the measured ones, but small ones can be far off, and in four salts with nearly degenerate d orbitals Fe's Mössbauer splittings were mostly 1.6 to 3 times too large."}, "notes": ["The gradients are for atoms at rest. Vzz is the tensor's principal value of largest size. A coupling is the size of eQVzz/h, for the isotope's tabulated quadrupole moment Q (Stone, IAEA, INDC(NDS)-0833, 2021). A site's number counts its element's sites in the structure's order.", "The gradients are those of the magnetic state, whose order, uneven filling of the orbitals or slight distortion can give a site a gradient or an asymmetry that the structure's symmetry forbids. Where it makes a site's atoms differ, the largest is given. An NQR line leaves out the hyperfine field of that order, which would split it.", "The remaining notes are on the crystal's structure and ground state.", "In our tests on five chlorides and bromides, the gap in r²SCAN with a U was up to 1.5 eV too narrow. We have tested no fluoride, whose gap may be several eV too narrow.", "r²SCAN+U can choose the wrong magnetic order, or give one to a crystal that really has none.", "Where Cu is beyond divalent, the gap and the moments can be false: r²SCAN with a U gave both to LaCuO₃, whose films are paramagnetic metals (Wang et al., arXiv:2504.07369, 2025).", "With a U, an order of the d orbitals can distort a crystal far more than it really does."], "caution": "The crystal's structure or ground state is in some doubt; see the notes after the results.", "structure": {"cell": {"a": 9.428, "b": 5.765, "c": 5.698, "beta": 126.81}, "sites": [["Ag", "4e", 0, 0.2437, 0.25], ["Cu", "4c", 0.25, 0.25, 0], ["F", "4e", 0, 0.6537, 0.25], ["F", "8f", 0.1992, 0.023, 0.1787]], "relaxed_in": "r²SCAN+U (U = 3 eV on Cu)", "starting_structure": "a calculated one from the Materials Project"}, "values": {"sites": {"Ag": {"Vzz_1e21_V_per_m2": -3.72, "asymmetry": 0.67}, "Cu": {"Vzz_1e21_V_per_m2": -22.3, "asymmetry": 0.58, "Vzz_axis": "at 90° to its shortest bond (to F)", "isotope": "63Cu", "quadrupole_coupling_size_MHz": 119, "highest_NQR_line_MHz": 62.5}, "F1": {"Vzz_1e21_V_per_m2": 9.4, "asymmetry": 0.55}, "F2": {"Vzz_1e21_V_per_m2": 8.43, "asymmetry": 0.28}}}, "ground_state": {"method": "r²SCAN+U", "program": "dft", "energy_above_hull_meV_per_atom": 1, "magnetic_order": "antiferromagnetic"}, "notes_on_the_results": {"notes": ["By Löwdin's projections, Cu's d orbitals hold 9.16 electrons, and dxy + dx²−y² − (dxz + dyz)/2 − dz² is −0.73, with z along the axis of Vzz. These counts move charge from anions to cations, so they compare only between sites with like neighbours, and to about 0.03 electron. A positive imbalance makes Vzz more positive, but uneven p orbitals, which aren't counted, often outweigh it.", "The remaining notes are on the crystal's structure and ground state.", "The crystal's relaxation began in space group R-3c with 10 atoms in the primitive cell, and didn't keep that symmetry.", "The electrons with a U may settle in several states, and this is the lowest that a search found in this cell."]}, "run_times": {"this_property": ["r²SCAN+U single point with electric field gradients (20 atoms, 150 k-points, spin-polarised): 38 s on 16 vCPUs (AMD EPYC).", "r²SCAN+U single point (20 atoms, 150 k-points, spin-polarised): 50 s on 16 vCPUs (AMD EPYC).", "Together these used 23 vCPU-minutes."]}}